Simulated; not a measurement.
{"material": "amorphous Hf₆₇Ba₁₈La₁₅ oxide", "family": "optical oxide films and glasses", "design": {"base": "Hf", "second": "La", "second_percent": 15, "third": "Ba", "third_percent": 18, "fourth": null, "fourth_percent": 0}, "nominal_atomic_percent": {"Ba": 6.56, "Hf": 24.41, "La": 5.46, "O": 63.57}, "method": "One cell of this glass, which learned potentials quenched from the melt and DFT then relaxed. One cell's values scatter about the glass's. Springs kept the hot anions from pairing. So fast a quench leaves more disorder than a real glass has, and the composition may really crystallise or unmix. VASP then calculated the cells in r²SCAN+rVV10 at one k-point, without spin. A cell counts as relaxed if no force is over 0.15 eV/Å. A learned potential proposes how the ions follow a strain or a field, and directions in which it slides are pinned. That can leave one cell's modulus a fifth too high. The moduli are Voigt's averages, an upper bound. Neighbours are counted within 1.32 times the cation's usual distance to its three nearest anions, and their means are over the cations. The mean bond length averages each kind of bond's median. The formation energy is from the elements' crystals and molecules, whose runs had their own cutoff and k-meshes, with no correction. The electrons' responses are plain r²SCAN's. The spectrum is of independent electrons on a finer mesh, with the empty bands raised by HSE06's shift. Tauc's line is fitted where α is 30,000 to 200,000 per cm, and no gap is given where it ends well below the cells' lowest transitions. The index is at 633 nm, from ε∞ in a finite field, with that spectrum's dispersion.", "check_against_measurements": {"summary": "Against measurements on dense films and bulk glasses of oxides and oxynitrides, this method's mean error, and its root-mean-square error in a change, were: density 1% low and 5% (45 cases); Young's modulus 18% low and 21% (29 cases); index 1% high and 3% (34 cases); dielectric constant κ 3% low and 37% (76 cases); Tauc gap 13% low and 23% (31 cases, and 1 with no value). Over amorphous materials of all sorts, they were 1% high and 2% for 50 bond lengths, and 1% high and 13% for 53 coordination numbers. No formation energy or thermal conductivity was compared.", "properties": {"density": {"bar": "met", "least_change_taken_as_resolved": "12%"}, "Young's modulus": {"bar": "missed, with an error in a change of 21% (23% among films), against a bar of 11% and 64% for predicting no change", "least_change_taken_as_resolved": "26%"}, "refractive index": {"bar": "missed, with an error in a change of 4.1% among films, against a bar of 3.5% and 19% for predicting no change", "least_change_taken_as_resolved": "7%"}, "dielectric constant κ": {"bar": "missed, with an error in a change of 37% (45% among films), against a bar of 15% and 90% for predicting no change", "least_change_taken_as_resolved": "57%"}, "Tauc gap": {"bar": "missed, with an error in a change of 23%, against a bar of 9% and 39% for predicting no change", "least_change_taken_as_resolved": "26%"}, "mean bond length": {"bar": "missed, with an error in a change of 2.7% among films, against a bar of 2% and 22% for predicting no change", "least_change_taken_as_resolved": "4%"}, "mean coordination number": {"bar": "missed, with an error in a change of 13% (15% among films), against a bar of 10% and 69% for predicting no change", "least_change_taken_as_resolved": "17%"}}}, "atoms_in_the_cell": {"Ba": 7, "Hf": 24, "La": 6, "O": 64}, "density_g_per_cm3": 7.947, "youngs_modulus_gpa": 98.991, "mean_coordination": 6.514, "mean_bond_length_angstrom": 2.324, "formation_energy_ev_per_atom": -3.664, "bulk_modulus_gpa": 97.652, "shear_modulus_gpa": 37.185, "failures": [], "structure_from_the_learned_potential": {"cubic_cell_side_angstrom": 11.425, "positions_angstrom": {"Ba": [[6.539, 5.982, 2.256], [1.216, 1.256, 2.92], [3.125, 8.692, 0.839], [5.249, 3.292, 8.818], [11.269, 3.732, 5.863], [10.213, 7.877, 11.332], [5.932, 7.407, 9.862]], "Hf": [[11.049, 0.201, 6.474], [9.473, 3.619, 2.542], [6.887, 9.553, 1.034], [6.216, 10.94, 6.728], [8.541, 1.966, 8.23], [0.518, 5.138, 1.94], [4.248, 10.49, 3.712], [7.06, 4.098, 5.714], [9.615, 9.335, 3.466], [3.296, 9.356, 6.879], [5.018, 2.217, 3.382], [8.808, 4.107, 10.777], [4.602, 10.847, 9.694], [5.625, 6.973, 6.257], [3.234, 5.434, 3.493], [9.181, 6.419, 4.521], [3.374, 5.004, 0.348], [2.439, 7.115, 8.896], [6.15, 2.488, 0.492], [2.465, 1.192, 7.106], [8.66, 5.926, 8.295], [8.47, 9.973, 8.727], [3.019, 1.563, 11.199], [3.206, 5.031, 6.617]], "La": [[0.62, 3.751, 9.932], [9.524, 0.41, 0.203], [8.118, 0.765, 4.124], [1.029, 10.746, 9.568], [11.053, 7.984, 7.318], [1.315, 8.6, 4.018]], "O": [[1.918, 7.84, 6.873], [1.022, 1.386, 5.535], [1.532, 6.611, 2.92], [3.66, 1.012, 4.114], [0.639, 1.287, 8.064], [1.773, 5.346, 8.118], [2.98, 10.941, 11.105], [11.412, 3.602, 3.184], [10.428, 4.126, 0.712], [8.784, 4.16, 4.418], [2.976, 3.483, 10.43], [7.004, 6.796, 7.632], [10.345, 10.848, 4.661], [6.572, 1.523, 2.23], [9.555, 1.659, 2.497], [7.853, 3.824, 1.226], [9.744, 6.028, 6.52], [5.311, 9.526, 2.371], [2.358, 4.195, 2.034], [10.57, 10.148, 7.843], [1.259, 5.507, 0.084], [9.579, 1.601, 6.506], [7.52, 5.329, 9.902], [6.564, 2.453, 4.761], [10.118, 5.453, 9.651], [7.333, 7.739, 0.708], [4.125, 2.052, 1.459], [5.289, 4.248, 0.189], [2.45, 10.265, 2.77], [1.635, 10.572, 6.808], [3.409, 9.19, 4.888], [8.108, 10.348, 6.748], [5.375, 8.937, 6.53], [2.064, 4.736, 5.048], [5.315, 4.651, 6.526], [9.078, 7.985, 8.823], [10.053, 5.826, 2.779], [3.069, 0.976, 9.111], [8.246, 7.888, 3.584], [3.131, 3.071, 7.08], [3.53, 6.571, 10.488], [4.053, 6.441, 5.035], [9.877, 2.873, 9.557], [6.744, 1.382, 7.51], [9.115, 0.366, 9.223], [10.532, 7.98, 4.896], [7.496, 2.523, 10.348], [11.071, 8.928, 2.323], [8.175, 10.053, 10.898], [4.808, 4.15, 3.506], [10.999, 10.368, 11.177], [8.074, 3.958, 7.454], [1.051, 1.681, 11.355], [5.195, 1.199, 10.615], [0.828, 8.129, 9.476], [4.17, 11.274, 7.157], [4.05, 6.315, 1.816], [7.097, 6.028, 5.006], [5.351, 9.658, 11.123], [3.432, 9.164, 8.952], [4.158, 6.662, 7.713], [6.036, 11.149, 4.704], [6.373, 10.252, 8.741], [8.372, 10.472, 2.279]]}}, "structure_relaxed_by_dft": {"cubic_cell_side_angstrom": 11.406, "positions_angstrom": {"Ba": [[6.518, 5.978, 2.24], [1.213, 1.262, 2.915], [3.13, 8.675, 0.82], [5.27, 3.353, 8.828], [11.232, 3.72, 5.874], [10.194, 7.858, 11.311], [5.926, 7.445, 9.805]], "Hf": [[11.042, 0.2, 6.464], [9.457, 3.622, 2.538], [6.887, 9.536, 1.026], [6.2, 10.928, 6.722], [8.514, 1.97, 8.201], [0.513, 5.119, 1.925], [4.249, 10.465, 3.688], [7.046, 4.097, 5.694], [9.625, 9.304, 3.452], [3.292, 9.342, 6.887], [5.029, 2.182, 3.401], [8.789, 4.104, 10.758], [4.59, 10.851, 9.668], [5.604, 6.958, 6.221], [3.223, 5.388, 3.484], [9.16, 6.406, 4.511], [3.369, 5.002, 0.343], [2.435, 7.1, 8.895], [6.144, 2.479, 0.511], [2.47, 1.196, 7.099], [8.63, 5.92, 8.285], [8.459, 9.97, 8.715], [3.02, 1.569, 11.191], [3.191, 5.023, 6.608]], "La": [[0.615, 3.735, 9.908], [9.491, 0.454, 0.2], [8.134, 0.749, 4.126], [1.016, 10.754, 9.574], [11.034, 7.974, 7.312], [1.336, 8.56, 4.021]], "O": [[1.911, 7.826, 6.863], [1.026, 1.385, 5.526], [1.53, 6.571, 2.935], [3.648, 1.004, 4.136], [0.631, 1.319, 8.048], [1.746, 5.339, 8.107], [2.985, 10.934, 11.096], [11.39, 3.597, 3.195], [10.416, 4.097, 0.703], [8.775, 4.172, 4.412], [2.987, 3.476, 10.406], [6.969, 6.757, 7.601], [10.354, 10.816, 4.651], [6.573, 1.482, 2.224], [9.557, 1.657, 2.484], [7.831, 3.814, 1.23], [9.72, 6.025, 6.516], [5.319, 9.465, 2.37], [2.346, 4.166, 2.013], [10.544, 10.134, 7.842], [1.269, 5.522, 0.075], [9.552, 1.588, 6.476], [7.466, 5.291, 9.869], [6.58, 2.443, 4.756], [10.072, 5.463, 9.665], [7.341, 7.72, 0.682], [4.13, 2.032, 1.477], [5.279, 4.243, 0.215], [2.459, 10.241, 2.759], [1.621, 10.556, 6.813], [3.425, 9.188, 4.895], [8.094, 10.353, 6.718], [5.371, 8.924, 6.537], [2.057, 4.688, 5.04], [5.301, 4.662, 6.503], [9.031, 7.969, 8.8], [10.023, 5.81, 2.748], [3.036, 0.964, 9.103], [8.23, 7.88, 3.578], [3.15, 3.066, 7.09], [3.56, 6.556, 10.462], [4.015, 6.429, 5.016], [9.85, 2.895, 9.499], [6.697, 1.396, 7.516], [9.114, 0.382, 9.196], [10.524, 7.959, 4.886], [7.507, 2.484, 10.357], [11.078, 8.88, 2.309], [8.147, 10.047, 10.856], [4.811, 4.119, 3.505], [10.969, 10.368, 11.183], [8.058, 3.953, 7.436], [1.039, 1.684, 11.316], [5.17, 1.226, 10.585], [0.831, 8.13, 9.472], [4.161, 11.25, 7.182], [4.033, 6.304, 1.822], [7.072, 6.025, 4.978], [5.352, 9.665, 11.106], [3.437, 9.135, 8.955], [4.135, 6.658, 7.694], [6.013, 11.146, 4.696], [6.367, 10.236, 8.725], [8.38, 10.441, 2.26]]}}, "run_times": ["melt and quench on the learned potential PET-MAD-S 1.6 (with VASP's single points, to correct its pressure), 6 runs (99 to 104 atoms): 7,677 to 9,636 s each on 4 vCPUs (AMD EPYC).", "r²SCAN+rVV10 relaxation in VASP, 6 runs (99 to 104 atoms): 394 to 2,908 s each on 16 vCPUs (AMD EPYC, Intel Xeon).", "r²SCAN response to a field in VASP, 4 runs (99 to 104 atoms): 2,392 to 5,362 s each on 16 vCPUs (AMD EPYC).", "r²SCAN+rVV10 force constants in VASP, 4 runs (99 to 104 atoms): 999 to 1,308 s each on 16 vCPUs (AMD EPYC).", "r²SCAN+rVV10 elastic constants in VASP, 6 runs (99 to 104 atoms): 1,529 to 5,395 s each on 16 vCPUs (AMD EPYC).", "HSE06 levels in VASP, 4 runs (99 to 104 atoms): 325 to 736 s each on 16 vCPUs (AMD EPYC, Intel Xeon).", "r²SCAN optical spectrum in VASP, 4 runs (99 to 104 atoms): 1,117 to 2,286 s each on 16 vCPUs (AMD EPYC)."]}